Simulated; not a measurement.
{"material": "amorphous Al₀.₈Tm₀.₂O₁.₅ on GaAs", "family": "amorphous insulators on silicon, germanium and other cubic channels", "design": {"channel": "GaAs", "host": "Al", "guest": "Tm", "share": 0.2, "nitrogen": 0}, "what": "one periodic stack of amorphous Al₀.₈Tm₀.₂O₁.₅ and GaAs(001), with two interfaces", "formula": "Al48Ga48Tm12As40O102", "method": "A stack is periodic, with two abrupt interfaces on GaAs(001), and has no native oxide, interlayer, hydrogen or fixed charge. Both of the channel's faces end in Ga. The insulator has just enough extra anions to take the electrons of the faces' cut bonds. The insulator was melted and quenched between the faces by the learned potential PET-MAD, with every mass set to 25 u, under restraints that keep the channel whole, its back bonds free of anions, the anions apart and the film unpolarised. Then r²SCAN relaxed it for up to about eight steps at one k-point, with the channel's inner planes held, and lined up the two sides by the potentials at their atoms. The insulator's edges are medians over 6 cells of the glass alone, which PET-MAD quenched and r²SCAN relaxed. They are from PBE0 with 1/ε∞ of exact exchange, in one snapshot of PET-MAD's zero-point and 300 K vibrations. The channel's edges are HSE06's at r²SCAN's lattice, with the valence edge raised as spin–orbit coupling raises r²SCAN's. The code is our DFT code, but for the channel's lattice and spin–orbit shift and the glass's ε∞, which are VASP's.", "check_against_measurements": {"summary": "This method failed its check, against internal photoemission from one group on 12 channels and photoemission from seven groups on silicon. Between channels, a change in the insulator's conduction edge over the channel's valence edge was 0.68 eV off (root mean square), where 0.5 was allowed and predicting no change gives 0.70. A change of insulator was 0.69 eV off for electrons, against 0.64, and 0.87 for holes, against 0.92. Without silica, both were about twice as far off as predicting no change. Against internal photoemission, the conduction edges of insulators other than silica lay 0.5 eV too low on silicon, on average, and 0.5 eV too high on germanium. Barriers for holes were 0.7 eV too high on average, and Al₂O₃'s and HfO₂'s on silicon 0.9 to 2.3 eV too high. Nine of the alloy channels weren't compared, SiGe among them. The channel's gap, which the barrier for electrons subtracts, is unchecked, as are the density, the permittivity and the bonds.", "properties": {}}, "known_limit": "Where our DFT code holds a lanthanide's 4f shell in the core, it uses pslibrary's PAW files with an added f projector. That projector was set by agreement with VASP, so a repeat in VASP isn't wholly independent.", "caveats": ["The potential feels no long-range field, and it sets where the ions near the interface end up, and so the interface's dipole. Melting eight pairs again in r²SCAN moved their mean barriers by up to 0.7 eV, and the standard errors leave that out.", "A stack has a gap if r²SCAN gives it over 0.3 eV at its one k-point. The others are averaged in, and the mean is unsound if they are the majority.", "The learned potential treated Tm as Lu. DFT has Tm with its 4f shell in the core, so the edges leave out any 4f levels.", "By our own rule, a cell is partly crystallised if its cations' strongest Bragg peak is over half a perfect crystal's. Glassy ones have 0.15 to 0.4 of it, and some lie between.", "The hybrid's gaps of these glasses can miss those of real films by about 2 eV either way. Silica's is 9.9 eV against a measured 8.9 (Afanas'ev and Stesmans, 2000)."], "against_photoemission": "This very pair wasn't compared. In the check's Al₂O₃ on GaAs, the insulator's conduction edge over the channel's valence edge is 0.12 eV below one group's measured value, and the barrier for holes is 1.19 eV above what follows from that group's gap of the insulator. This design may miss by another amount.", "this_stack": {"electron_barrier_ev": 2.508, "hole_barrier_ev": 3.177, "r2scan_gap_at_one_k_point_ev": 1.763}, "mean_of_all_stacks": {"electron_barrier_ev": 2.461, "hole_barrier_ev": 3.223, "percent_with_a_gap": 100.0}, "partly_crystallised": false, "strongest_bragg_peak_of_the_cations": 0.132, "mean_atom_of_the_channel_faces": {"bonds_to_insulator_anions": 2.0, "bonds_to_insulator_cations": 0.25, "bonds_along_the_face": 0.0, "share_with_under_four_bonds": 0.0}, "largest_force_left_ev_angstrom": 0.087, "quench_ps": 13.8, "structure_from_learned_potential": {"lattice_angstrom": [[11.336, 0.0, 0.0], [0.0, 11.336, 0.0], [0.0, 0.0, 31.917]], "sites_fractional": [["Ga", 0.967, 0.9812, 0.447], ["Ga", 0.237, 0.281, 0.455], ["Ga", 0.0301, 0.5448, 0.4515], ["Ga", 0.2481, 0.7493, 0.432], ["Ga", 0.5112, 0.0334, 0.4425], ["Ga", 0.7342, 0.2304, 0.451], ["Ga", 0.5422, 0.5735, 0.4452], ["Ga", 0.7671, 0.7694, 0.4339], ["As", 0.1147, 0.3841, 0.4048], ["As", 0.3659, 0.147, 0.4052], ["As", 0.1152, 0.8852, 0.3991], ["As", 0.3897, 0.6356, 0.3917], ["As", 0.6259, 0.3856, 0.4088], ["As", 0.8692, 0.1268, 0.4018], ["As", 0.6207, 0.8882, 0.3978], ["As", 0.8892, 0.6285, 0.3987], ["Ga", 0.9997, 0.2508, 0.3576], ["Ga", 0.2514, 0.0078, 0.3573], ["Ga", 0.0037, 0.7544, 0.3532], ["Ga", 0.2513, 0.499, 0.3561], ["Ga", 0.5008, 0.2604, 0.3585], ["Ga", 0.7529, 0.0051, 0.3543], ["Ga", 0.5092, 0.7609, 0.3509], ["Ga", 0.7531, 0.4981, 0.3581], ["As", 0.125, 0.125, 0.3108], ["As", 0.375, 0.375, 0.3108], ["As", 0.125, 0.625, 0.3108], ["As", 0.375, 0.875, 0.3108], ["As", 0.625, 0.125, 0.3108], ["As", 0.875, 0.375, 0.3108], ["As", 0.625, 0.625, 0.3108], ["As", 0.875, 0.875, 0.3108], ["Ga", 0.0, 0.0, 0.2664], ["Ga", 0.25, 0.25, 0.2664], ["Ga", 0.0, 0.5, 0.2664], ["Ga", 0.25, 0.75, 0.2664], ["Ga", 0.5, 0.0, 0.2664], ["Ga", 0.75, 0.25, 0.2664], ["Ga", 0.5, 0.5, 0.2664], ["Ga", 0.75, 0.75, 0.2664], ["As", 0.125, 0.375, 0.222], ["As", 0.375, 0.125, 0.222], ["As", 0.125, 0.875, 0.222], ["As", 0.375, 0.625, 0.222], ["As", 0.625, 0.375, 0.222], ["As", 0.875, 0.125, 0.222], ["As", 0.625, 0.875, 0.222], ["As", 0.875, 0.625, 0.222], ["Ga", 0.0, 0.25, 0.1776], ["Ga", 0.25, 0.0, 0.1776], ["Ga", 0.0, 0.75, 0.1776], ["Ga", 0.25, 0.5, 0.1776], ["Ga", 0.5, 0.25, 0.1776], ["Ga", 0.75, 0.0, 0.1776], ["Ga", 0.5, 0.75, 0.1776], ["Ga", 0.75, 0.5, 0.1776], ["As", 0.125, 0.125, 0.1332], ["As", 0.375, 0.375, 0.1332], ["As", 0.125, 0.625, 0.1332], ["As", 0.375, 0.875, 0.1332], ["As", 0.625, 0.125, 0.1332], ["As", 0.875, 0.375, 0.1332], ["As", 0.625, 0.625, 0.1332], ["As", 0.875, 0.875, 0.1332], ["Ga", 0.9981, 0.0013, 0.0899], ["Ga", 0.2507, 0.2517, 0.0884], ["Ga", 0.0018, 0.4989, 0.087], ["Ga", 0.2481, 0.7478, 0.0876], ["Ga", 0.4963, 0.0021, 0.0916], ["Ga", 0.7462, 0.2581, 0.0891], ["Ga", 0.4971, 0.5018, 0.0876], ["Ga", 0.7516, 0.7493, 0.0894], ["As", 0.126, 0.3692, 0.0412], ["As", 0.3817, 0.1244, 0.0453], ["As", 0.1201, 0.8747, 0.0463], ["As", 0.3679, 0.6176, 0.0387], ["As", 0.6299, 0.3855, 0.0422], ["As", 0.8729, 0.134, 0.0466], ["As", 0.6188, 0.8799, 0.0487], ["As", 0.8764, 0.628, 0.044], ["Ga", 0.0126, 0.2234, 0.9984], ["Ga", 0.2312, 0.0187, 0.007], ["Ga", 0.9763, 0.7746, 0.0006], ["Ga", 0.272, 0.4595, 0.9935], ["Ga", 0.5037, 0.2553, 0.0022], ["Ga", 0.7526, 0.0002, 0.0078], ["Ga", 0.5133, 0.7417, 0.0048], ["Ga", 0.7384, 0.5321, 0.9968], ["O", 0.1623, 0.1466, 0.8994], ["Tm", 0.399, 0.1174, 0.6821], ["O", 0.4605, 0.5632, 0.6865], ["O", 0.8113, 0.7218, 0.559], ["Al", 0.0271, 0.5582, 0.7528], ["Al", 0.6548, 0.0039, 0.8224], ["O", 0.8552, 0.883, 0.9878], ["O", 0.9031, 0.8985, 0.605], ["Al", 0.0173, 0.5654, 0.8525], ["Tm", 0.3535, 0.0616, 0.5455], ["O", 0.2608, 0.1967, 0.6424], ["O", 0.9661, 0.0032, 0.9196], ["O", 0.6775, 0.8868, 0.747], ["O", 0.5572, 0.2364, 0.9444], ["Tm", 0.8795, 0.9085, 0.5361], ["O", 0.221, 0.391, 0.5798], ["O", 0.6498, 0.5963, 0.622], ["Tm", 0.7295, 0.2557, 0.8271], ["O", 0.6276, 0.667, 0.8853], ["O", 0.514, 0.4119, 0.6143], ["O", 0.7682, 0.8123, 0.9115], ["O", 0.4665, 0.9846, 0.4969], ["Al", 0.9929, 0.7743, 0.6215], ["Al", 0.4371, 0.3335, 0.9259], ["Al", 0.0526, 0.3239, 0.8058], ["O", 0.2989, 0.8165, 0.8077], ["Al", 0.4492, 0.4219, 0.6651], ["O", 0.6536, 0.8605, 0.5166], ["Al", 0.6454, 0.8808, 0.692], ["O", 0.053, 0.8053, 0.5376], ["O", 0.6896, 0.2758, 0.5755], ["Al", 0.4858, 0.6364, 0.7376], ["O", 0.0777, 0.695, 0.7766], ["Tm", 0.119, 0.3387, 0.9093], ["Tm", 0.7163, 0.262, 0.6538], ["O", 0.267, 0.9587, 0.9553], ["Al", 0.4261, 0.1022, 0.7874], ["O", 0.656, 0.816, 0.6369], ["O", 0.118, 0.543, 0.7083], ["O", 0.3616, 0.2716, 0.8858], ["O", 0.2147, 0.6486, 0.5361], ["O", 0.7674, 0.0624, 0.5388], ["O", 0.3362, 0.0875, 0.7433], ["Al", 0.6387, 0.7443, 0.9327], ["O", 0.8643, 0.8316, 0.7793], ["Al", 0.2242, 0.8406, 0.6755], ["O", 0.987, 0.5568, 0.5059], ["O", 0.2966, 0.4069, 0.4896], ["O", 0.9351, 0.7068, 0.8505], ["O", 0.0684, 0.3556, 0.6414], ["O", 0.6417, 0.6607, 0.9795], ["O", 0.0982, 0.917, 0.8126], ["O", 0.9727, 0.304, 0.9503], ["Al", 0.9367, 0.1871, 0.7563], ["O", 0.7577, 0.0739, 0.7888], ["O", 0.1492, 0.6195, 0.8767], ["Al", 0.528, 0.5465, 0.877], ["O", 0.5015, 0.8146, 0.9496], ["O", 0.9597, 0.219, 0.5632], ["Tm", 0.4599, 0.7962, 0.519], ["Al", 0.2689, 0.5779, 0.6953], ["O", 0.5223, 0.2284, 0.7817], ["O", 0.9683, 0.4453, 0.8843], ["O", 0.2833, 0.0767, 0.8233], ["O", 0.882, 0.6821, 0.644], ["O", 0.7321, 0.3999, 0.7819], ["O", 0.911, 0.2569, 0.8072], ["Al", 0.0751, 0.1421, 0.5304], ["Al", 0.5378, 0.344, 0.7439], ["O", 0.8129, 0.2836, 0.4951], ["O", 0.375, 0.902, 0.878], ["Al", 0.5429, 0.6868, 0.6513], ["O", 0.0235, 0.7327, 0.9497], ["O", 0.7479, 0.6382, 0.8111], ["O", 0.7302, 0.0445, 0.9498], ["O", 0.6779, 0.6615, 0.4677], ["Al", 0.1315, 0.7431, 0.913], ["Al", 0.6994, 0.7102, 0.5209], ["O", 0.4222, 0.2467, 0.5521], ["O", 0.4018, 0.6282, 0.8613], ["O", 0.4377, 0.3102, 0.7024], ["Al", 0.3563, 0.8546, 0.929], ["O", 0.7429, 0.0865, 0.6284], ["Tm", 0.9641, 0.5104, 0.6594], ["Al", 0.2249, 0.7535, 0.7657], ["Al", 0.5399, 0.2749, 0.5868], ["Tm", 0.4704, 0.7978, 0.8328], ["O", 0.4373, 0.665, 0.6108], ["O", 0.3205, 0.8709, 0.5582], ["O", 0.112, 0.1043, 0.9803], ["O", 0.579, 0.6525, 0.5448], ["O", 0.2916, 0.457, 0.6558], ["O", 0.0914, 0.8654, 0.6478], ["O", 0.8517, 0.2554, 0.7175], ["Al", 0.2055, 0.8136, 0.528], ["O", 0.5391, 0.0249, 0.5712], ["O", 0.1508, 0.8865, 0.8916], ["O", 0.2226, 0.4768, 0.9379], ["Al", 0.8442, 0.9333, 0.9347], ["Al", 0.8643, 0.0046, 0.6446], ["Tm", 0.1556, 0.0376, 0.763], ["O", 0.4283, 0.6339, 0.4821], ["O", 0.9738, 0.1206, 0.6426], ["Al", 0.2567, 0.1922, 0.8594], ["Al", 0.2379, 0.9186, 0.8453], ["O", 0.3988, 0.5065, 0.5525], ["O", 0.2966, 0.9682, 0.6585], ["O", 0.3759, 0.3365, 0.9784], ["Al", 0.117, 0.0199, 0.9263], ["O", 0.5081, 0.9842, 0.8066], ["O", 0.0904, 0.2302, 0.7629], ["Al", 0.2151, 0.3375, 0.6309], ["O", 0.9986, 0.0358, 0.5009], ["Al", 0.7543, 0.7113, 0.613], ["O", 0.185, 0.6101, 0.4564], ["Al", 0.9638, 0.2628, 0.6182], ["Al", 0.705, 0.7734, 0.7828], ["Al", 0.8618, 0.3806, 0.92], ["O", 0.6306, 0.112, 0.4724], ["O", 0.8646, 0.8615, 0.468], ["O", 0.0627, 0.639, 0.5989], ["O", 0.6054, 0.4488, 0.8467], ["O", 0.1975, 0.8648, 0.729], ["Al", 0.6449, 0.5201, 0.8], ["O", 0.9647, 0.0386, 0.7466], ["Tm", 0.2677, 0.5926, 0.6002], ["Al", 0.624, 0.0162, 0.5215], ["O", 0.6842, 0.8496, 0.8339], ["Al", 0.7676, 0.7286, 0.86], ["O", 0.2837, 0.8273, 0.4812], ["O", 0.1606, 0.3101, 0.8438], ["O", 0.1996, 0.1966, 0.5024], ["Al", 0.0484, 0.6472, 0.5427], ["O", 0.5567, 0.703, 0.7824], ["O", 0.7715, 0.2739, 0.8962], ["O", 0.0328, 0.4827, 0.8021], ["Al", 0.3303, 0.3685, 0.5426], ["O", 0.5351, 0.1875, 0.6325], ["O", 0.7824, 0.4826, 0.9469], ["O", 0.6524, 0.1028, 0.8654], ["O", 0.2809, 0.7165, 0.9324], ["O", 0.548, 0.7506, 0.7015], ["Al", 0.8232, 0.9638, 0.749], ["O", 0.8065, 0.9455, 0.6914], ["O", 0.5515, 0.9967, 0.674], ["O", 0.656, 0.3708, 0.7046], ["Al", 0.2948, 0.5644, 0.4953], ["Al", 0.3023, 0.5822, 0.9028], ["O", 0.167, 0.0643, 0.5658], ["O", 0.5285, 0.4939, 0.7621], ["Al", 0.6763, 0.1613, 0.9159], ["Tm", 0.147, 0.0458, 0.6292], ["O", 0.8539, 0.3669, 0.6331], ["Al", 0.5272, 0.5576, 0.5839], ["Al", 0.596, 0.0399, 0.6229], ["O", 0.3217, 0.6456, 0.7432], ["O", 0.897, 0.5075, 0.7246], ["Al", 0.8027, 0.2156, 0.5431], ["Al", 0.7922, 0.3917, 0.7323], ["O", 0.2524, 0.6951, 0.6603], ["Al", 0.9933, 0.8015, 0.807], ["O", 0.4494, 0.4877, 0.9189]]}, "structure_after_r2scan": {"lattice_angstrom": [[11.336, 0.0, 0.0], [0.0, 11.336, 0.0], [0.0, 0.0, 31.917]], "sites_fractional": [["Ga", 0.9665, 0.9725, 0.4457], ["Ga", 0.2364, 0.2699, 0.4541], ["Ga", 0.0345, 0.5332, 0.4503], ["Ga", 0.2492, 0.737, 0.4326], ["Ga", 0.5104, 0.0262, 0.4407], ["Ga", 0.7346, 0.2216, 0.449], ["Ga", 0.5393, 0.5678, 0.4438], ["Ga", 0.7652, 0.7598, 0.4324], ["As", 0.1147, 0.375, 0.4036], ["As", 0.366, 0.1427, 0.4042], ["As", 0.1177, 0.8777, 0.3997], ["As", 0.3892, 0.6294, 0.3903], ["As", 0.6261, 0.3811, 0.4087], ["As", 0.8692, 0.1196, 0.4004], ["As", 0.6197, 0.8814, 0.3972], ["As", 0.8914, 0.6217, 0.3981], ["Ga", 0.9968, 0.2465, 0.3569], ["Ga", 0.2501, 0.0044, 0.3576], ["Ga", 0.0025, 0.7526, 0.3534], ["Ga", 0.2483, 0.4945, 0.3561], ["Ga", 0.5016, 0.2593, 0.3587], ["Ga", 0.7506, 0.0012, 0.3539], ["Ga", 0.5066, 0.7581, 0.3505], ["Ga", 0.7521, 0.496, 0.3581], ["As", 0.125, 0.125, 0.3108], ["As", 0.375, 0.375, 0.3108], ["As", 0.125, 0.625, 0.3108], ["As", 0.375, 0.875, 0.3108], ["As", 0.625, 0.125, 0.3108], ["As", 0.875, 0.375, 0.3108], ["As", 0.625, 0.625, 0.3108], ["As", 0.875, 0.875, 0.3108], ["Ga", 0.0, 0.0, 0.2664], ["Ga", 0.25, 0.25, 0.2664], ["Ga", 0.0, 0.5, 0.2664], ["Ga", 0.25, 0.75, 0.2664], ["Ga", 0.5, 0.0, 0.2664], ["Ga", 0.75, 0.25, 0.2664], ["Ga", 0.5, 0.5, 0.2664], ["Ga", 0.75, 0.75, 0.2664], ["As", 0.125, 0.375, 0.222], ["As", 0.375, 0.125, 0.222], ["As", 0.125, 0.875, 0.222], ["As", 0.375, 0.625, 0.222], ["As", 0.625, 0.375, 0.222], ["As", 0.875, 0.125, 0.222], ["As", 0.625, 0.875, 0.222], ["As", 0.875, 0.625, 0.222], ["Ga", 0.0, 0.25, 0.1776], ["Ga", 0.25, 0.0, 0.1776], ["Ga", 0.0, 0.75, 0.1776], ["Ga", 0.25, 0.5, 0.1776], ["Ga", 0.5, 0.25, 0.1776], ["Ga", 0.75, 0.0, 0.1776], ["Ga", 0.5, 0.75, 0.1776], ["Ga", 0.75, 0.5, 0.1776], ["As", 0.125, 0.125, 0.1332], ["As", 0.375, 0.375, 0.1332], ["As", 0.125, 0.625, 0.1332], ["As", 0.375, 0.875, 0.1332], ["As", 0.625, 0.125, 0.1332], ["As", 0.875, 0.375, 0.1332], ["As", 0.625, 0.625, 0.1332], ["As", 0.875, 0.875, 0.1332], ["Ga", 0.0007, 0.9978, 0.0901], ["Ga", 0.2521, 0.2496, 0.0883], ["Ga", 0.0042, 0.4956, 0.0873], ["Ga", 0.2505, 0.7449, 0.0876], ["Ga", 0.4992, 0.9988, 0.0916], ["Ga", 0.7478, 0.2555, 0.089], ["Ga", 0.4989, 0.4988, 0.0871], ["Ga", 0.7536, 0.7467, 0.0894], ["As", 0.1255, 0.3639, 0.0408], ["As", 0.3816, 0.1183, 0.0456], ["As", 0.1212, 0.87, 0.0461], ["As", 0.3671, 0.6112, 0.0382], ["As", 0.6306, 0.3799, 0.0413], ["As", 0.8725, 0.1261, 0.0469], ["As", 0.6189, 0.8741, 0.0483], ["As", 0.8778, 0.6228, 0.0447], ["Ga", 0.014, 0.212, 0.9996], ["Ga", 0.2343, 0.0117, 0.0064], ["Ga", 0.9795, 0.7656, 0.0007], ["Ga", 0.2737, 0.45, 0.9929], ["Ga", 0.5037, 0.2454, 0.0023], ["Ga", 0.7554, 0.9895, 0.0076], ["Ga", 0.5136, 0.7345, 0.0049], ["Ga", 0.7402, 0.5269, 0.9971], ["O", 0.1667, 0.1271, 0.8988], ["Tm", 0.3946, 0.0985, 0.681], ["O", 0.4828, 0.5363, 0.6842], ["O", 0.806, 0.7018, 0.557], ["Al", 0.0163, 0.5339, 0.7546], ["Al", 0.6653, 0.9906, 0.8203], ["O", 0.8555, 0.8706, 0.988], ["O", 0.9025, 0.8733, 0.6025], ["Al", 0.0162, 0.5457, 0.8534], ["Tm", 0.3446, 0.0551, 0.5406], ["O", 0.2522, 0.1796, 0.6431], ["O", 0.9726, 0.9853, 0.921], ["O", 0.6836, 0.8502, 0.7426], ["O", 0.5517, 0.2175, 0.9442], ["Tm", 0.8734, 0.8922, 0.5333], ["O", 0.2238, 0.3786, 0.5808], ["O", 0.645, 0.5709, 0.618], ["Tm", 0.7045, 0.2691, 0.834], ["O", 0.6261, 0.6566, 0.886], ["O", 0.4936, 0.3976, 0.6106], ["O", 0.7697, 0.8004, 0.9109], ["O", 0.4661, 0.9738, 0.4942], ["Al", 0.9891, 0.7507, 0.6215], ["Al", 0.4335, 0.3181, 0.9259], ["Al", 0.032, 0.2981, 0.8109], ["O", 0.3052, 0.7968, 0.806], ["Al", 0.4443, 0.4007, 0.6636], ["O", 0.6537, 0.8484, 0.5152], ["Al", 0.6349, 0.8563, 0.6896], ["O", 0.0484, 0.7919, 0.5331], ["O", 0.6788, 0.2663, 0.5641], ["Al", 0.4795, 0.612, 0.7348], ["O", 0.0805, 0.6676, 0.7776], ["Tm", 0.1198, 0.3173, 0.9115], ["Tm", 0.7274, 0.2026, 0.6704], ["O", 0.2664, 0.9438, 0.9552], ["Al", 0.4253, 0.082, 0.7876], ["O", 0.6554, 0.7839, 0.6383], ["O", 0.099, 0.518, 0.7082], ["O", 0.3586, 0.2604, 0.8847], ["O", 0.2147, 0.6398, 0.5353], ["O", 0.7659, 0.0489, 0.5352], ["O", 0.3362, 0.0688, 0.7431], ["Al", 0.6395, 0.736, 0.933], ["O", 0.8702, 0.7982, 0.7756], ["Al", 0.2188, 0.8195, 0.6756], ["O", 0.9882, 0.542, 0.5041], ["O", 0.2946, 0.3917, 0.4892], ["O", 0.937, 0.6898, 0.8509], ["O", 0.0567, 0.3389, 0.637], ["O", 0.6426, 0.6543, 0.9802], ["O", 0.101, 0.8932, 0.8118], ["O", 0.9687, 0.2892, 0.9516], ["Al", 0.9076, 0.1399, 0.7685], ["O", 0.7734, 0.0409, 0.7838], ["O", 0.1491, 0.603, 0.8763], ["Al", 0.5278, 0.5348, 0.8793], ["O", 0.5019, 0.8055, 0.9495], ["O", 0.9525, 0.2051, 0.562], ["Tm", 0.4557, 0.7885, 0.5203], ["Al", 0.2449, 0.5552, 0.6956], ["O", 0.52, 0.2106, 0.7833], ["O", 0.9679, 0.4277, 0.8858], ["O", 0.2869, 0.0588, 0.8234], ["O", 0.8778, 0.6547, 0.6421], ["O", 0.7238, 0.3955, 0.7845], ["O", 0.8869, 0.2381, 0.815], ["Al", 0.0693, 0.1311, 0.5291], ["Al", 0.527, 0.3238, 0.744], ["O", 0.8268, 0.267, 0.4907], ["O", 0.3799, 0.8831, 0.8765], ["Al", 0.5397, 0.6607, 0.651], ["O", 0.0263, 0.7204, 0.95], ["O", 0.7471, 0.6194, 0.8141], ["O", 0.7331, 0.0305, 0.9492], ["O", 0.6767, 0.6503, 0.4658], ["Al", 0.1323, 0.7272, 0.9124], ["Al", 0.6934, 0.6958, 0.5195], ["O", 0.4199, 0.2322, 0.5521], ["O", 0.4032, 0.6137, 0.8616], ["O", 0.4308, 0.2894, 0.7015], ["Al", 0.3561, 0.8402, 0.9281], ["O", 0.7416, 0.0625, 0.6222], ["Tm", 0.9449, 0.4804, 0.6612], ["Al", 0.2255, 0.7303, 0.7657], ["Al", 0.5426, 0.2633, 0.5865], ["Tm", 0.4772, 0.7814, 0.8318], ["O", 0.4317, 0.6469, 0.6103], ["O", 0.3125, 0.8668, 0.5573], ["O", 0.1183, 0.1, 0.9797], ["O", 0.5718, 0.6413, 0.5432], ["O", 0.2841, 0.4386, 0.6584], ["O", 0.0855, 0.8445, 0.6479], ["O", 0.842, 0.2237, 0.7269], ["Al", 0.2012, 0.8036, 0.5267], ["O", 0.5326, 0.0095, 0.5686], ["O", 0.1566, 0.8692, 0.8908], ["O", 0.2235, 0.4617, 0.9373], ["Al", 0.8478, 0.9187, 0.9348], ["Al", 0.8603, 0.9794, 0.64], ["Tm", 0.1502, 0.0173, 0.7621], ["O", 0.426, 0.6294, 0.48], ["O", 0.9674, 0.0975, 0.6413], ["Al", 0.2547, 0.1776, 0.8583], ["Al", 0.2418, 0.8992, 0.8441], ["O", 0.3914, 0.4985, 0.5476], ["O", 0.2907, 0.9484, 0.6594], ["O", 0.3742, 0.3236, 0.9786], ["Al", 0.1232, 0.0023, 0.9262], ["O", 0.5175, 0.9675, 0.8046], ["O", 0.066, 0.192, 0.7724], ["Al", 0.2067, 0.3207, 0.631], ["O", 0.9958, 0.0229, 0.4999], ["Al", 0.75, 0.6842, 0.6107], ["O", 0.1896, 0.5957, 0.4559], ["Al", 0.9513, 0.2389, 0.6173], ["Al", 0.7125, 0.7483, 0.7822], ["Al", 0.8611, 0.3701, 0.9224], ["O", 0.6289, 0.1047, 0.4702], ["O", 0.8635, 0.8526, 0.4648], ["O", 0.0616, 0.6265, 0.5961], ["O", 0.5988, 0.4377, 0.847], ["O", 0.1938, 0.8398, 0.7291], ["Al", 0.6299, 0.5146, 0.7989], ["O", 0.9655, 0.0065, 0.7447], ["Tm", 0.2608, 0.5755, 0.5997], ["Al", 0.6214, 0.0058, 0.5194], ["O", 0.6907, 0.834, 0.8315], ["Al", 0.7697, 0.7132, 0.8605], ["O", 0.2819, 0.8196, 0.4807], ["O", 0.1514, 0.2923, 0.8453], ["O", 0.1968, 0.1791, 0.5], ["Al", 0.0476, 0.6351, 0.5404], ["O", 0.5628, 0.6709, 0.7806], ["O", 0.7593, 0.2696, 0.9007], ["O", 0.0205, 0.4588, 0.8037], ["Al", 0.3304, 0.3548, 0.5426], ["O", 0.5405, 0.1755, 0.6325], ["O", 0.7884, 0.4814, 0.9472], ["O", 0.6596, 0.0909, 0.8638], ["O", 0.2819, 0.7014, 0.9317], ["O", 0.5243, 0.7378, 0.6998], ["Al", 0.829, 0.9271, 0.7436], ["O", 0.8004, 0.9332, 0.6876], ["O", 0.5536, 0.9818, 0.6711], ["O", 0.6526, 0.338, 0.7087], ["Al", 0.3001, 0.5507, 0.4968], ["Al", 0.3011, 0.5669, 0.9022], ["O", 0.1617, 0.0582, 0.5651], ["O", 0.5126, 0.4704, 0.7626], ["Al", 0.6749, 0.1451, 0.9165], ["Tm", 0.1428, 0.0252, 0.6283], ["O", 0.8375, 0.3242, 0.6405], ["Al", 0.5201, 0.5425, 0.5815], ["Al", 0.5919, 0.029, 0.6192], ["O", 0.3154, 0.6181, 0.7409], ["O", 0.886, 0.4822, 0.7264], ["Al", 0.7988, 0.2028, 0.5388], ["Al", 0.7862, 0.3655, 0.7373], ["O", 0.2421, 0.6722, 0.6605], ["Al", 0.9962, 0.7775, 0.8062], ["O", 0.4503, 0.4726, 0.9204]]}, "definitions": "The barrier for holes is the channel's valence edge less the insulator's, and that for electrons is the insulator's conduction edge less the channel's. By our own rule, the glass's valence edge passes over one filled level for every 20 anions, which in oxides usually puts it 0.2 to 0.7 eV under the highest, and with nitrogen can put it further. Its conduction edge passes over up to as many empty levels that are spread over fewer than ten atoms.", "run_times": ["r²SCAN and HSE06 on the channel's crystal in our DFT code (8 atoms): 46 s on 16 vCPUs (Intel Xeon).", "melt, quench and vibrations of the glass with PET-MAD, 6 runs (115 atoms): 1,671 to 4,389 s each on 4 vCPUs (AMD EPYC, Intel Xeon).", "r²SCAN relaxation of the glass in our DFT code, 6 runs (115 atoms): 148 to 397 s each on 16 vCPUs (AMD EPYC, Intel Xeon).", "levels of the glass in our DFT code, once with HSE06 and twice with dielectric-dependent PBE0, 6 runs (115 atoms): 189 to 371 s each on 16 vCPUs (AMD EPYC, Intel Xeon).", "melt and quench of the insulator on the channel with PET-MAD, 10 runs (250 atoms): 605 to 2,055 s each on 16 vCPUs (AMD EPYC, Intel Xeon).", "r²SCAN relaxation of the stack in our DFT code, 10 runs (250 atoms): 221 to 804 s each on 16 vCPUs (AMD EPYC, Intel Xeon)."]}